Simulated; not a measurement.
{"formula": "BiTiTeO6", "space_group": "P-31c", "property": "Bader charges", "method": {"name": "r²SCAN, with Bader's analysis of the density", "program": "our DFT code", "known_error": "In our tests on over 100 crystals, our DFT code's and VASP's mean charges of an element differed by 0.01 e in the median, and by about 0.3 e at most, in perchlorates, where our DFT code's match a calculation with all the electrons."}, "notes": ["A Bader charge is not an oxidation state: in a salt it's usually smaller, and in an alloy it also counts how the atoms share the space.", "Our own script averages the atoms' charges, and gives any maximum of the density on a bond between two like atoms of a non-metal or metalloid to those atoms.", "The values leave out spin–orbit coupling.", "The remaining notes are on the crystal's structure and ground state.", "r²SCAN can choose the wrong magnetic order, or give one to a crystal that really has none."], "caution": "The crystal's structure or ground state is in some doubt; see the notes after the results.", "values": {"mean_charges_e": {"Bi": 2.09, "Ti": 2.28, "Te": 2.95, "O": -1.22}, "mean_basin_volumes_Å3": {"Bi": 18.1, "Ti": 7.1, "Te": 10.6, "O": 14.1}}, "structure": {"cell": {"a": 5.302, "c": 9.88}, "sites": [["Bi", "2b", 0, 0, 0], ["Ti", "2c", "1/3", "2/3", 0.25], ["Te", "2d", "2/3", "1/3", 0.25], ["O", "12i", 0.0054, 0.3705, 0.1405]], "relaxed_in": "r²SCAN", "starting_structure": "a calculated one from the Alexandria database"}, "ground_state": {"method": "r²SCAN", "program": "our DFT code", "energy_above_hull_meV_per_atom": 128, "magnetic_order": "antiferromagnetic"}, "notes_on_the_results": {"notes": ["The remaining notes are on the crystal's structure and ground state.", "In r²SCAN, a gap as narrow as this crystal's is often half the real one, or less."]}, "run_times": {"this_property": ["Our DFT code, r²SCAN single point with Bader charges (18 atoms, 196 k-points, spin-polarised): 27 s on 16 vCPUs (AMD EPYC)."]}}